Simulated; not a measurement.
{"formula": "Rb3NaMo2O8", "space_group": "P-3m1", "property": "Bader charges", "method": {"name": "r²SCAN, with Bader's analysis of the density", "program": "our DFT code", "known_error": "In our tests on over 100 crystals, our DFT code's and VASP's mean charges of an element differed by 0.01 e in the median, and by about 0.3 e at most, in perchlorates, where our DFT code's match a calculation with all the electrons."}, "notes": ["A Bader charge is not an oxidation state: in a salt it's usually smaller, and in an alloy it also counts how the atoms share the space.", "Our own script averages the atoms' charges, and gives any maximum of the density on a bond between two like atoms of a non-metal or metalloid to those atoms.", "The remaining notes are on the crystal's structure and ground state.", "In a wide-gap oxide of Ti, V, Nb, Ta, Mo or W, the gap in r²SCAN is typically 0 to 15% below the measured edge of absorption, by our tests."], "structure": {"cell": {"a": 6.129, "c": 7.887}, "sites": [["Rb", "1a", 0, 0, 0], ["Rb", "2d", "1/3", "2/3", 0.342], ["Na", "1b", 0, 0, 0.5], ["Mo", "2d", "1/3", "2/3", 0.7769], ["O", "2d", "1/3", "2/3", 0.9994], ["O", "6i", 0.1774, 0.8226, 0.6954]], "relaxed_in": "r²SCAN", "starting_structure": "a calculated one from the Materials Project"}, "values": {"mean_charges_e": {"Rb": 0.88, "Na": 0.9, "Mo": 2.65, "O": -1.1}, "mean_basin_volumes_Å3": {"Rb": 25.4, "Na": 8.6, "Mo": 11.1, "O": 18.7}}, "ground_state": {"method": "r²SCAN", "program": "our DFT code", "energy_above_hull_meV_per_atom": 0, "magnetic_order": "none"}, "run_times": {"this_property": ["Our DFT code, r²SCAN single point with Bader charges (14 atoms, 144 k-points): 10 s on 4 vCPUs (AMD EPYC)."]}}